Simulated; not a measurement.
{"formula": "BaSi2O5", "space_group": "Pnma", "property": "point defect", "of": {"defect": "interstitial Ba"}, "method": {"name": "r²SCAN supercell at one k-point, searched from several starting structures in PBEsol, relaxed in VASP, given its energies by single points in our DFT code, corrected for its size, and set against HSE06's band edges", "program": "VASP 6.6.1 for the supercells' structures, with our DFT code for their energies, our DFT code for the band edges and the permittivity, and pydefect 0.10.1 for the correction", "known_error": "This sort of defect wasn't checked systematically, but donors' levels deeper than 0.1 eV were 0.4 eV from measured ones on average, and anion vacancies' 0.6 eV; formation energies were 0.5 eV off for Schottky and Frenkel pairs, nearly all in halides, and a like calculation of neutral oxygen vacancies was 0.8 eV off. All those tests but the oxygen vacancies' had VASP's energies for the supercells, and not our DFT code's. The cells weren't relaxed again in our DFT code, which would usually change the energies only slightly."}, "notes": ["Charges from +2 to 0 were calculated, in a supercell of 128 atoms whose images lie 12.0 Å apart. There, at one mean-value k-point, away from Γ, VASP relaxed six defect structures with PBEsol, and then, with r²SCAN, the best at each charge that the defect held. A relaxation stops, often at its first step in the second functional, once it is predicted to gain under 4 meV more in the first or 8 meV in the second, and that gain is counted. One that runs out of steps may have up to 50 meV left. The size correction (after Kumagai and Oba) uses a static permittivity of 6.4 to 8.4 by axis.", "Only its likeliest places were calculated, so a lower one may have been missed. Only the nearest neighbours are listed, so longer bonds may be left out. HSE06 often makes so wide a gap too narrow, by a few tenths of an eV or, in the widest, by over 2 eV, so levels may lie further from one edge or both than is given, and one just inside the true gap may be missed. The edges' error also passes into the formation energies of charged states, and of those with a shallow or localised carrier.", "The remaining notes are on the crystal's structure and ground state.", "The gap in r²SCAN is typically 20 to 30% too narrow, by our tests."], "caution": "Some of these results are doubtful; see the notes after them.", "values": {"host_band_gap_eV": 6.6, "stable_charges": [2, 1], "further_charges_may_be_stable": true, "transition_levels": [{"charges": "+2/+1", "above_valence_band_eV": null, "below_conduction_band_eV": null}], "formation_energy_with_fermi_level_at_valence_band_top_eV": {"+2": -5.63, "+1": null}, "formation_energy_with_fermi_level_in_mid_gap_eV": 0.98, "growth_for_these_energies": {"favours_the_defect": "most", "chemical_potentials_from_elements_at_0_K_eV": {"Ba": -2.44}, "in_equilibrium_with": ["elemental Si", "solid Ba₂Si₃O₈ from the Materials Project"]}, "opposite_growth": {"chemical_potentials_from_elements_at_0_K_eV": {"Ba": -6.17}, "in_equilibrium_with": ["O₂ gas at 1000 K and 1 bar", "solid SiO₂ from the Materials Project"], "adds_to_formation_energy_eV": 3.74}, "unpaired_electrons": {"+2": 0, "+1": 1}}, "structure": {"cell": {"a": 13.56, "b": 7.699, "c": 4.632}, "sites": [["Ba", "4c", 0.0437, 0.25, 0.2155], ["Si", "8d", 0.1834, 0.5481, 0.6378], ["O", "4c", 0.3383, 0.25, 0.0446], ["O", "8d", 0.0865, 0.0374, 0.7618], ["O", "8d", 0.219, 0.0541, 0.3458]], "relaxed_in": "r²SCAN", "starting_structure": "a measured one from the Crystallography Open Database"}, "ground_state": {"method": "r²SCAN", "program": "our DFT code", "energy_above_hull_meV_per_atom": 0, "magnetic_order": "none"}, "notes_on_the_results": {"notes": ["Aligned by the mean electrostatic potential, HSE06's valence-band top lies 0.82 eV below r²SCAN's, and its conduction-band bottom 0.31 eV above r²SCAN's, whose gap is 5.47 eV with the supercell's settings. Unless it is said below, a deep level stays put while those edges move, so its depth changes by that edge's shift.", "The formation energies and levels are from single points in our DFT code with r²SCAN, at the same k-point, on the structures that VASP relaxed: the perfect cell's and the defect's at a charge of +2, and also as the trapped electron distorts it. The elements' energies are our DFT code's too, as the chemical potentials are. The structures, the spins, the orbitals that decide which states count, the band masses and the relaxation that follows a capture are VASP's. So are r²SCAN's own gap and band edges above.", "It isn't known whether the defect can turn negative.", "At a charge of +2, it has 7 O at 2.56 to 2.97 Å, and one Ba atom has moved 0.9 Å away from it. At a charge of +1 the defect has the localised electron. 31% of its orbital is on one Si, with 46% in all on two O nearby. The Si's 4 bonds to O, of 1.57 to 1.66 Å, lengthen by between 0.07 and 0.13 Å. The Si moves 0.33 Å relative to those neighbours.", "From its element at 0 K, whatever else that would form, it costs 2.43 eV less.", "The following capture's numbers are only for information, and aren't settled, since the energy of one of its two charges isn't. At a charge of +1 the defect can capture a hole from the valence-band top, which frees 4.96 eV. The atoms then move, by 6.1 amu^½ Å in mass-weighted distance, and give 2.83 eV to phonons, so the emission peaks at 2.13 eV. Of that relaxation, 0.34 eV is the correction for the cell's size, mostly for the ions' polarisation beyond it. The motion and its forces are only those within the cell. By the forces that set off that motion, the phonons' mean energy is 61 meV, and so the Huang–Rhys factor is 46. That makes the band 0.98 eV wide at half its height in the cold, and 1.08 eV at 300 K. The two states' parabolas cross 0.40 eV up, which is the classical barrier to capture without light. Any error in HSE06's gap passes into these energies.", "At a charge of +1 the electron is loosely trapped. In our tests such ones came out up to 1.1 eV deeper than in HSE06, so that charge's energy and levels aren't settled. Whether a charge more negative than +1 is stable isn't known, since that turns on an energy that this method can't give.", "These numbers aren't settled, and are only for information. With the Fermi level at the valence-band top, the formation energy came out at −0.67 eV at a charge of +1 and 5.83 eV or less at 0. A bound isn't a run's energy, but that of the next charge with a weakly bound carrier added. A localised carrier's energy is from an orbital of the distorted cell without it, and moves with its band edge from r²SCAN to HSE06. Counted from the valence-band top, the runs put the level (+2/+1) at 4.96 eV.", "O₂ is taken as no richer than at 1000 K and 1 bar, and all else is at 0 K. With the Fermi level less than 2.81 eV above the valence-band top its energy is below zero, so it would form until it had pushed the Fermi level back."]}, "run_times": {"this_property": ["Our DFT code, r²SCAN single point, 4 runs: from 16 s (32 atoms, 24 k-points) to 2.4 min (129 atoms, 1 k-point, charged cell) on 4 vCPUs, summing to 6.1 min.", "Our DFT code, HSE06 single point with band energies (32 atoms, 18 k-points, bands at 1 k-point): 2.4 min on 16 vCPUs (AMD EPYC).", "Our DFT code, r²SCAN single point with band energies (32 atoms, 48 k-points, bands at 4 k-points): 11 s on 16 vCPUs (AMD EPYC).", "Our DFT code, r²SCAN single point with band energies (32 atoms, 48 k-points, bands at 14 k-points): 42 s on 4 vCPUs (Intel Xeon).", "Our DFT code, r²SCAN DFPT Γ-point phonons, permittivity and Born charges with their ground state (32 atoms, 24 k-points, further k-points of its own for the field's response): 73 s on 16 vCPUs (AMD EPYC).", "pydefect, finite-size charge corrections, 12 runs: 3 to 6 s each on 4 vCPUs, summing to 45 s.", "Its runs, timed or not, include those on the perfect crystal, and any on an element, but not those behind its hull of competing phases."]}}